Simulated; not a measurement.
{"formula": "La5Te4S", "space_group": "I4/mmm", "property": "plasma frequency and Fermi velocity", "method": {"name": "r²SCAN+rVV10", "program": "The DFT code and BoltzTraP2 26.3.1", "known_error": "In our tests on 28 metals, its plasma frequencies missed the measured ones by 13% in the median and were mostly too high, most of all in the magnets Fe and FeSn, at 1.7 and 2.6 times the measured."}, "notes": ["BoltzTraP2 interpolated the bands from 456 irreducible k-points. The sums over the Fermi surface are at 300 K, without spin–orbit coupling. The plasma frequency is Drude's, unscreened. All electrons are taken to have one mean free path λ, which isn't calculated. Correlations that make electrons heavier are left out."], "values": {"plasma_frequency_eV": 3.75, "rms_fermi_velocity_1e5_m_per_s": 5.34, "resistivity_times_mean_free_path_1e-16_ohm_m2": 19.9, "lowest_plasma_frequency_eV": 2.42, "highest_plasma_frequency_eV": 4.26, "resistivity_times_mean_free_path_along_best_axis_1e-16_ohm_m2": 15.6, "resistivity_times_mean_free_path_along_worst_axis_1e-16_ohm_m2": 44.3}, "structure": {"cell": {"a": 4.486, "c": 31.901}, "sites": [["La", "2a", 0, 0, 0], ["La", "4e", 0, 0, 0.2041], ["La", "4e", 0, 0, 0.4107], ["Te", "4e", 0, 0, 0.1012], ["Te", "4e", 0, 0, 0.3059], ["S", "2b", 0, 0, 0.5]], "relaxed_in": "r²SCAN+rVV10", "starting_structure": "a calculated one from the Alexandria database"}, "ground_state": {"method": "r²SCAN+rVV10", "program": "dft", "energy_above_hull_meV_per_atom": 47, "magnetic_order": "none"}, "notes_on_the_results": {"notes": ["The plasma frequency is 4.26 eV in the ab plane and 2.42 along c, with a root mean square of 3.75. On their own k-mesh, these sums have 0.61 states per eV and atom at the Fermi level.", "The resistivity times λ is 15.6 × 10⁻¹⁶ Ω m² in the ab plane and 44.3 along c, with a harmonic mean of 19.9."]}, "run_times": {"this_property": ["r²SCAN+rVV10 single point with band energies, 7 runs (10 atoms, 144 k-points): from 9 s (bands at 35 k-points) to 48 s (bands at 320 k-points) on 16 vCPUs (AMD EPYC), summing to 3.2 min.", "BoltzTraP2, band interpolation and Boltzmann transport, 4 runs (10 atoms, 8 bands): from 3 s (35 irreducible k-points) to 4 s (456 irreducible k-points) on 4 vCPUs (AMD EPYC), summing to 14 s.", "Together these used 53 vCPU-minutes."]}}